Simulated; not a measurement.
{"formula": "Cu2SiSe3", "space_group": "Cc", "property": "point defect", "of": {"defect": "interstitial Si"}, "method": {"name": "r²SCAN supercell at one k-point, searched from several starting structures in PBEsol, corrected for its size, and set against HSE06's band edges", "program": "VASP 6.6.1, with our DFT code for the band edges and the permittivity, and pydefect 0.10.1 for the correction", "known_error": "This sort of defect wasn't checked systematically, but donors' levels deeper than 0.1 eV were 0.4 eV from measured ones on average, and anion vacancies' 0.6 eV; formation energies were 0.5 eV off for Schottky and Frenkel pairs, nearly all in halides, and a like calculation of neutral oxygen vacancies was 0.8 eV off."}, "notes": ["Charges from +4 to −2 were calculated, in a supercell of 48 atoms whose images lie 10.2 Å apart. There, at one mean-value k-point, away from Γ, VASP relaxed 26 defect structures with PBEsol, and then, with r²SCAN, the best at each charge that the defect held. A relaxation stops, often at its first step in the second functional, once it is predicted to gain under 4 meV more in the first or 8 meV in the second, and that gain is counted. One that runs out of steps may have up to 50 meV left. The size correction (after Kumagai and Oba) uses a static permittivity of 11.2 to 13.8 by axis.", "The remaining notes are on the crystal's structure and ground state.", "r²SCAN puts Cu's and Ag's filled d levels too high, so such a compound's gap is typically 0.6 to 1.1 eV too narrow, and can close."], "caution": "Some of these results are doubtful; see the notes after them.", "structure": {"cell": {"a": 6.676, "b": 11.727, "c": 6.681, "beta": 108.48}, "sites": [["Cu", "4a", 0, 0.0867, 0], ["Cu", "4a", 0.0088, 0.2548, 0.5013], ["Si", "4a", 0.0262, 0.4151, 0.0227], ["Se", "4a", 0.3828, 0.4152, 0.1217], ["Se", "4a", 0.3876, 0.0786, 0.143], ["Se", "4a", 0.3875, 0.2418, 0.6251]], "relaxed_in": "r²SCAN", "starting_structure": "a calculated one from the Materials Project"}, "values": {"host_band_gap_eV": 1.4, "stable_charges": [2, 0, -1], "further_charges_may_be_stable": true, "transition_levels": [{"charges": "+2/0", "above_valence_band_eV": 0.51, "below_conduction_band_eV": 0.88}, {"charges": "0/-1", "above_valence_band_eV": 1.09, "below_conduction_band_eV": 0.31}], "formation_energy_with_fermi_level_at_valence_band_top_eV": {"+2": 2.08, "+1": 2.65, "0": 3.11, "-1": 4.19, "-2": 5.64}, "formation_energy_with_fermi_level_in_mid_gap_eV": 3.11, "growth_for_these_energies": {"favours_the_defect": "most", "chemical_potentials_from_elements_at_0_K_eV": {"Si": -0.33}, "in_equilibrium_with": ["the phases into which the crystal would decompose, in its place", "solid Cu₄Si from our own calculations", "solid SiSe₂ (structure by analogy)"]}, "unpaired_electrons": {"+2": 0, "0": 0, "-1": 1}, "capture_of_a_carrier": {"charge_before": 2, "captures": "electron", "zero_phonon_line_eV": 0.83, "relaxation_energy_eV": 0.27, "mean_phonon_energy_meV": 24, "huang_rhys_factor": 11.3, "classical_barrier_to_nonradiative_capture_eV": 0.3, "emission_peak_if_radiative_eV": 0.56, "emission_width_at_300_K_eV": 0.29}}, "ground_state": {"method": "r²SCAN", "program": "our DFT code", "energy_above_hull_meV_per_atom": 19, "magnetic_order": "none"}, "notes_on_the_results": {"notes": ["Aligned by the mean electrostatic potential, HSE06's valence-band top lies 0.57 eV below r²SCAN's, and its conduction-band bottom 0.14 eV above r²SCAN's, whose gap is 0.68 eV with the supercell's settings. Unless it is said below, a deep level stays put while those edges move, so its depth changes by that edge's shift.", "The level (+2/0) takes more than one electron at once, but there the charge +1 lies 0.06 eV higher, so near that a negative U isn't shown.", "At a charge of +2, it has 3 Cu at 2.34 to 2.38 Å, 1 Si at 2.59 Å and 3 Se at 2.67 to 2.79 Å. At a charge of 0, it has 1 Si at 2.29 Å, 1 Se at 2.45 Å and 3 Cu at 2.47 Å, and one Se atom has moved 0.8 Å away from it. At a charge of −1, with one unpaired electron and 58% of the atoms' spin on one Si and four Cu, it has 1 Si at 2.26 Å, 1 Se at 2.34 Å and 4 Cu at 2.35 to 2.50 Å, and 2 Cu atoms have moved 1.4 to 1.5 Å towards it.", "These energies put the crystal 19 meV per atom above its competing phases of other formulas, which is within the functional's error, so it is taken as level with them, which narrows the chemical potentials' range or fixes them. From its element at 0 K, whatever else that would form, it costs 0.33 eV less.", "At a charge of +2 the defect can capture an electron from the conduction-band bottom, which frees 0.83 eV. The atoms then move, by 3.8 amu^½ Å in mass-weighted distance, and give 0.27 eV to phonons, so the emission peaks at 0.56 eV. Of that relaxation, 0.04 eV is the correction for the cell's size, mostly for the ions' polarisation beyond it. The motion and its forces are only those within the cell. By the forces that set off that motion, the phonons' mean energy is 24 meV, and so the Huang–Rhys factor is 11. That makes the band 0.19 eV wide at half its height in the cold, and 0.29 eV at 300 K. The two states' parabolas cross 0.30 eV up, which is the classical barrier to capture without light. Any error in HSE06's gap passes into these energies. This capture is at the level (+2/+1), 0.57 eV above the valence-band top and 0.83 eV below the conduction-band bottom. That isn't among the levels above, since the state at a charge of +1 misses being stable by 0.06 eV where it comes nearest. In that state, with one unpaired electron and 57% of the atoms' spin on two Si, three Se and two Cu, it has 3 Cu at 2.33 to 2.37 Å, 1 Si at 2.39 Å and 1 Se at 2.84 Å. Stiff modes rule the phonons' mean energy, so the Huang–Rhys factor is a lower bound. In our tests in GaN, this method's emission peaks were 0.15 to 0.9 eV too low.", "The level (+2/0) lies inside r²SCAN's own valence band, and would leave the gap if it moved with that edge to HSE06's. Each charge's spin was chosen in PBEsol, at a k-point that splits degenerate levels, so a higher one may be the true one. Only its likeliest places were calculated, so a lower one may have been missed. Only the nearest neighbours are listed, so longer bonds may be left out."]}, "run_times": {"this_property": ["Our DFT code, r²SCAN single point (12 atoms, 36 k-points): 16 s on 4 vCPUs (AMD EPYC).", "Our DFT code, HSE06 single point with band energies (12 atoms, 4×4×4 k-mesh, bands at 1 k-point): 2.0 min on 16 vCPUs (AMD EPYC).", "Our DFT code, r²SCAN single point with band energies (12 atoms, 80 k-points, bands at 4 k-points): 26 s on 4 vCPUs (AMD EPYC).", "Our DFT code, r²SCAN DFPT Γ-point phonons, permittivity and Born charges with their ground state (12 atoms, 180 k-points, 180-point k-mesh for the density and further k-points of its own for the field's response): 3.1 min on 16 vCPUs (AMD EPYC).", "pydefect, finite-size charge corrections, 27 runs: 1 to 3 s each on 4 vCPUs, summing to 60 s.", "Its runs, timed or not, include those on the perfect crystal, and any on an element, but not those behind its hull of competing phases."]}}